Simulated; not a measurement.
{"formula": "Rh3PtB", "space_group": "C2/m", "property": "relaxed structure and formation energy", "method": {"name": "r²SCAN", "program": "dft", "known_error": "On alloys and other crystals with few anions or none in our tests, it missed measured formation enthalpies by 0.05 eV per atom and volumes by 1.5% on average. Its competing phases and elements may have used any of our builds. Put on one zero, their energies agreed within 0.13 meV per atom in nine of ten, but about one magnetic run in fifty ended in another state."}, "notes": ["A learned potential took the relaxation's first steps, and DFT finished it. No distortion of lower symmetry was looked for, except any that an order of spins or orbitals brings, so the crystal may be unstable against one.", "The values with spin–orbit coupling rest on a further run, with no atom moved and the spins started along c. All the others leave it out.", "The hull is built from a list of measured and predicted phases of these elements, in the same method. Most of those were relaxed by a learned potential and then loosely by DFT, which in a few left the potential's cell as it was.", "In our tests the cohesive energies of 22 transition metals missed by 0.4 eV per atom on average, and a compound carries its elements' errors in proportion.", "The states at the Fermi level are averaged over about 0.1 eV.", "A label such as Rh1 counts that element's sites, in the structure's order.", "The formation energy is relative to fcc Rh, fcc Pt and α-rhombohedral B.", "Our list of phases has no other structure of this formula, so none was compared.", "The magnetic orders were compared without spin–orbit coupling, which is strong on Rh, and can change which is lowest.", "r²SCAN can give a metal moments that are too large, or that the real one lacks, and can choose the wrong order."], "values": {"formation_energy_eV_per_atom": -0.145, "energy_above_hull_meV_per_atom": 79, "cohesive_energy_eV_per_atom": 5.78, "band_gap_eV": 0.0, "states_at_fermi_level_per_eV_per_atom": 0.9, "unenhanced_sommerfeld_coefficient_mJ_per_K2_per_mol_of_atoms": 2.13, "density_g_per_cm3": 13.16, "volume_Å3_per_atom": 12.98, "magnetic_order": "ferromagnetic", "kind_of_order_is_decided_in_this_method": true, "net_moment_μB_per_formula_unit": 2.23, "formation_energy_with_spin_orbit_eV_per_atom": -0.144, "band_gap_with_spin_orbit_eV": 0.0, "states_at_fermi_level_with_spin_orbit_per_eV_per_atom": 1.02, "dimensions_of_bonding": 3, "is_polar": false, "nearest_neighbours_Å": {"Rh–B": 2.05, "Rh–Pt": 2.73}, "neighbours": {"Rh1": "1 B at 2.05 Å, 5 Pt (2 at 2.73, 2 at 2.74 and 1 at 2.81 Å) and 7 Rh at 2.74 to 2.95 Å", "Rh2": "2 B at 2.06 Å (88° apart), 10 Rh at 2.74 to 3.00 Å and 2 Pt at 2.76 Å", "Rh3": "3 B (2 at 2.09 and 1 at 2.13 Å) and 12 Rh at 2.77 to 3.00 Å", "Pt": "7 Rh at 2.73 to 2.81 Å and 5 Pt (2 at 2.78, 1 at 2.83 and 2 at 2.87 Å) [cuboctahedron]", "B": "6 Rh at 2.05 to 2.13 Å [BRh₆ octahedron]"}, "lowest_mixture_of_other_formulas": [{"formula": "RhPtB", "space_group": "Pnma", "share_of_atoms": 0.6, "formation_energy_eV_per_atom": -0.374, "structure_is_from": "our own calculations"}, {"formula": "Rh", "share_of_atoms": 0.4}], "energy_above_that_mixture_meV_per_atom": 79}, "structure": {"cell": {"a": 9.31, "b": 2.873, "c": 9.892, "beta": 101.01}, "sites": [["Rh", "4i", 0.1182, 0, 0.1729], ["Rh", "4i", 0.1187, 0, 0.7007], ["Rh", "4i", 0.3799, 0, 0.5658], ["Pt", "4i", 0.3735, 0, 0.0601], ["B", "4i", 0.2507, 0, 0.3638]], "relaxed_in": "r²SCAN", "before_relaxation": {"source": "a calculated one from the Alexandria database", "space_group": "C2/m", "cell": {"a": 9.299, "b": 2.95, "c": 9.874, "beta": 101.07}, "sites": [["Rh", "4i", 0.1152, 0, 0.171], ["Rh", "4i", 0.1215, 0, 0.7011], ["Rh", "4i", 0.3801, 0, 0.5664], ["Pt", "4i", 0.3719, 0, 0.0601], ["B", "4i", 0.2492, 0, 0.3633]]}}, "run_times": {"relaxation_and_ground_state": ["The learned potential PET-MAD, first guess at the structure, which DFT may not use (10 atoms): 10 s on 4 vCPUs (Intel Xeon).", "r²SCAN single point, 2 runs (10 atoms): 15 s (240 k-points, light settings) and 29 s (80 k-points, spin-polarised) on 4 vCPUs (Intel Xeon).", "r²SCAN single point, 43 runs (spin-polarised): from 5 s (10 atoms, 240 k-points, light settings) to 40 s (20 atoms, 384 k-points) on 16 vCPUs, summing to 12 min.", "r²SCAN relaxation, 4 runs (spin-polarised): from 39 s (20 atoms, 160 k-points, 6 steps) to 77 s (20 atoms, 384 k-points, 6 steps) on 16 vCPUs, summing to 3.9 min.", "r²SCAN single point, 2 runs (10 atoms, 240 k-points, spin-polarised, light settings): 71 s to 2.8 min each on 16 vCPUs (Intel Xeon).", "r²SCAN single point with band energies (10 atoms, 768 k-points, bands at 501 k-points, spin-polarised): 51 s on 16 vCPUs (Intel Xeon).", "r²SCAN single point with density of states (10 atoms, 144 k-points, 1,152-point k-mesh for the density of states, spin-polarised): 37 s on 16 vCPUs (Intel Xeon).", "r²SCAN+SOC single point with density of states (10 atoms, 144 k-points, 1,152-point k-mesh for the density of states): 3.0 min on 16 vCPUs (Intel Xeon).", "Together these used 6.6 vCPU-hours."]}}